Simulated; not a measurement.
{"formula": "SrCoIn6", "space_group": "P4/mmm", "property": "a calculation that gave no result", "of": {"calculation": "a calculation of field gradients", "settings": {"element": "In", "spin_orbit": false}}, "method": {"name": "a calculation of field gradients, for the crystal as relaxed in r²SCAN", "program": "dft"}, "notes": ["The remaining notes are on the crystal's structure and ground state.", "r²SCAN puts the magnetic metals Cr, Fe and Co too low in energy beside many of their compounds, so one that has been made can seem unstable, most of all where that element is among its competing phases."], "caution": "The crystal's structure or ground state is in some doubt; see the notes after the results.", "structure": {"cell": {"a": 4.578, "c": 9.545}, "sites": [["Sr", "1a", 0, 0, 0], ["Co", "1b", 0, 0, 0.5], ["In", "2h", 0.5, 0.5, 0.146], ["In", "4i", 0, 0.5, 0.3441]], "relaxed_in": "r²SCAN", "starting_structure": "a guess, made by putting other elements into a known structure and scaling its cell"}, "ground_state": {"method": "r²SCAN", "program": "dft", "energy_above_hull_meV_per_atom": 64, "magnetic_order": "antiferromagnetic"}, "notes_on_the_results": {"notes": ["The electrons settled in another state when they were calculated again.", "The remaining notes are on the crystal's structure and ground state.", "Only some starts reach its moments, and DFT often gives such a metal moments that the real one lacks, so this one's may not be real."]}, "run_times": {"this_calculation": ["r²SCAN single point with electric field gradients, 4 runs (16 atoms, spin-polarised): from 24 s (243 k-points) to 51 s (512 k-points) on 16 vCPUs (AMD EPYC), summing to 2.3 min."]}}